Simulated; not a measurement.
{"formula": "ZnScInTe3", "space_group": "Pnma", "property": "electric field gradients and quadrupole couplings", "method": {"name": "r²SCAN+rVV10", "program": "dft", "known_error": "In our tests on 74 crystals, 83 quadrupole couplings of various elements lay typically 10% from the measured ones, and within 25% four times in five, though small ones can be far off."}, "notes": ["The gradients are for atoms at rest. Vzz is the tensor's principal value of largest size. A coupling is the size of eQVzz/h, for the isotope's tabulated quadrupole moment Q (Stone, IAEA, INDC(NDS)-0833, 2021). A site's number counts its element's sites in the structure's order.", "Spin–orbit coupling is left out, which can move the gradients at and beside In and Te. In our tests it moved some heavy elements' by next to nothing, and Bi's in Bi₂Se₃ by over half.", "The remaining notes are on the crystal's structure and ground state.", "Without spin–orbit coupling, a narrow gap in r²SCAN+rVV10 of a compound of Sb, Te, Hg or Tl can be too wide as well as too narrow."], "caution": "Some of these results are doubtful; see the notes after them.", "values": {"sites": {"Zn": {"Vzz_1e21_V_per_m2": -1.2, "asymmetry": 0.29, "isotope": "67Zn", "quadrupole_coupling_size_MHz": 3.55, "highest_NQR_line_MHz": 1.05}, "Sc": {"Vzz_1e21_V_per_m2": -0.55, "asymmetry": 0.94, "isotope": "45Sc", "quadrupole_coupling_size_MHz": 2.9, "highest_NQR_line_MHz": 0.563}, "In": {"Vzz_1e21_V_per_m2": 4.59, "asymmetry": 0.05, "Vzz_axis": "at 89° to its shortest bond (to Te)", "isotope": "115In", "quadrupole_coupling_size_MHz": 85.7, "highest_NQR_line_MHz": 14.3}, "Te1": {"Vzz_1e21_V_per_m2": -6.87, "asymmetry": 0.32}, "Te2": {"Vzz_1e21_V_per_m2": 20.1, "asymmetry": 0.01}, "Te3": {"Vzz_1e21_V_per_m2": -9.5, "asymmetry": 0.35}}}, "structure": {"cell": {"a": 14.995, "b": 4.207, "c": 11.248}, "sites": [["Zn", "4c", 0.0172, 0.25, 0.0998], ["Sc", "4c", 0.4764, 0.25, 0.8421], ["In", "4c", 0.2593, 0.25, 0.5444], ["Te", "4c", 0.0922, 0.25, 0.8796], ["Te", "4c", 0.1461, 0.25, 0.2587], ["Te", "4c", 0.4008, 0.25, 0.0768]], "relaxed_in": "r²SCAN+rVV10", "starting_structure": "a calculated one from the Open Quantum Materials Database"}, "ground_state": {"method": "r²SCAN+rVV10", "program": "dft", "energy_above_hull_meV_per_atom": 57, "magnetic_order": "none"}, "notes_on_the_results": {"notes": ["Among the atoms of In, Vzz lies along 2 different directions.", "By Löwdin's projections, In's p orbital along the axis of Vzz holds 0.34 electrons, and the two across it 0.40 each on average. These counts move charge from anions to cations, so they compare only between sites with like neighbours, and to about 0.03 electron. In our tests an imbalance of under 0.2 electron followed the gradient poorly.", "Where the asymmetry is near 1, Vzz's sign and axis say little."]}, "run_times": {"this_property": ["r²SCAN+rVV10 single point with electric field gradients (24 atoms, 60 k-points): 12 s on 16 vCPUs (AMD EPYC).", "r²SCAN+rVV10 single point (24 atoms, 60 k-points): 51 s on 16 vCPUs (Intel Xeon).", "Together these used 17 vCPU-minutes."]}}